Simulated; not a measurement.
{"formula": "Ca4As2O", "space_group": "I4/mmm", "property": "quasiparticle band gap", "method": {"name": "G₀W₀ from r²SCAN, without phonons or spin–orbit coupling, but for the values that name the coupling", "program": "dft", "known_error": "In our tests on 25 oxides such as SnO₂, CaO and LaAlO₃, G₀W₀ from r²SCAN missed 12 measured band gaps by 0.4 eV on average, either way, and lay 0.3 above 13 edges of absorption."}, "notes": ["For the gap with spin–orbit coupling, each band edge is moved as the coupling moves it in r²SCAN.", "Excitons absorb light below this gap: by some tens of meV in a covalent semiconductor, by up to several tenths of an eV in an oxide, and by 1 to 4 eV where molecular ions or separate groups, such as NO₂⁻ or VO₄³⁻, hold them.", "The DFT code gives the quasiparticle levels, and our own scripts extrapolate them in plane waves and k-points and interpolate them onto a denser mesh of k-points.", "Coordinates of k are in the reciprocal axes of the conventional cell."], "structure": {"cell": {"a": 4.534, "c": 15.389}, "sites": [["Ca", "4c", 0, 0.5, 0], ["Ca", "4e", 0, 0, 0.1713], ["As", "4e", 0, 0, 0.363], ["O", "2a", 0, 0, 0]], "relaxed_in": "r²SCAN", "starting_structure": "a calculated one from the Materials Project"}, "values": {"band_gap_eV": 2.57, "gap_type": "indirect", "valence_top_at": "Γ", "conduction_bottom_at": "zone-boundary point k = (0, 0, 1)", "least_direct_gap_eV": 2.81, "least_direct_gap_at": "near k = (0, 0, 0.67)", "numerical_error_eV": 0.06, "quasiparticle_weight_at_valence_top": 0.77, "quasiparticle_weight_at_conduction_bottom": 0.79, "gap_between_the_same_states_in_r²SCAN_eV": 1.58, "gap_between_the_same_states_with_bare_exchange_eV": 7.5, "band_gap_with_spin_orbit_eV": 2.5, "least_direct_gap_with_spin_orbit_eV": 2.74}, "ground_state": {"method": "r²SCAN", "program": "dft", "energy_above_hull_meV_per_atom": 0, "band_gap_eV": 1.58, "magnetic_order": "none"}, "notes_on_the_results": {"notes": ["On 72 k-points, with the screening and the empty bands cut off at 100 eV, G₀W₀'s gap is an unconverged 2.45 eV. Extrapolating the mesh, from 32 and 72 points, changes that by +0.01 eV. Extrapolating the basis, by runs with harder PAW files and cutoffs of up to 260 eV on a coarser mesh, and by a remainder that is fitted to higher cutoffs in small cells, changes it by +0.11 eV. The numerical error is about ±0.06 eV, mostly from the basis."]}, "run_times": {"this_property": ["G₀W₀@r²SCAN quasiparticle energies with their ground state, 7 runs (7 atoms): from 8 s (2×2×2 k-mesh, 397 bands, 100 eV screening cutoff) to 52 s (2×2×2 k-mesh, 1,544 bands, 260 eV screening cutoff) on 4 vCPUs (AMD EPYC), summing to 2.7 min.", "r²SCAN single point with band energies, 2 runs (7 atoms, 75 k-points): 6 s (bands at 6 k-points) and 7 s (bands at 8 k-points) on 4 vCPUs (AMD EPYC).", "r²SCAN+SOC single point with band energies (7 atoms, 75 k-points, with a search for the band edges over many further k-points): 9 s on 16 vCPUs (AMD EPYC).", "Together these used 14 vCPU-minutes."]}}